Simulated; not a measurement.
{"material": "amorphous As₅Se₈₆Te₉", "nominal_atomic_percent": {"As": 5.0, "Se": 86.0, "Te": 9.0}, "how_its_cells_were_made": "A learned potential (a NEP) cooled 6 melts of about 100 atoms (starting temperature 1200 K) at 0.7 K/ps, under 0.3 GPa, and another, PET-MAD, annealed them. VASP, in r²SCAN+rVV10 without spin, then relaxed each glass's atoms and volume at 0 K. The melts were cooled under a load, which was chosen to bring six trial glasses near their measured densities. So fast a quench leaves more disorder than a real glass has, and the composition may really crystallise or unmix.", "cell": "Number 4 of 6. One cell's values scatter about the glass's.", "atoms_in_the_cell": {"As": 6, "Se": 87, "Te": 9}, "structure": {"method": "A learned potential's quench, last relaxed in r²SCAN+rVV10 by our DFT code.", "cubic_cell_side_angstrom": 14.795, "positions_angstrom": {"As": [[1.85, 4.7, 6.41], [12.84, 7.11, 11.24], [8.97, 9.15, 7.54], [11.32, 10.38, 2.94], [14.74, 12.16, 8.44], [4.59, 12.82, 10.88]], "Se": [[1.85, 5.99, 12.41], [10.36, 10.88, 6.66], [8.7, 10.25, 13.11], [5.56, 0.13, 4.84], [6.43, 12.93, 9.22], [10.08, 2.39, 3.82], [10.56, 14.5, 7.11], [12.01, 1.62, 14.73], [6.36, 3.11, 7.9], [2.97, 14.24, 9.79], [8.37, 8.61, 1.88], [12.22, 8.64, 12.99], [13.25, 8.04, 5.0], [6.6, 9.66, 12.31], [6.78, 5.15, 13.23], [9.32, 13.68, 11.47], [10.86, 7.49, 9.92], [9.77, 11.36, 11.33], [0.07, 8.92, 3.47], [4.48, 3.33, 0.86], [11.53, 14.51, 11.55], [3.22, 3.91, 2.8], [1.53, 12.72, 1.13], [4.21, 7.78, 8.8], [2.39, 8.36, 7.45], [3.26, 0.12, 4.29], [5.66, 2.08, 11.48], [13.33, 11.38, 0.55], [3.53, 8.87, 10.78], [11.04, 11.04, 0.64], [11.42, 12.61, 4.0], [7.25, 1.45, 1.91], [7.48, 12.74, 1.01], [8.64, 2.59, 7.74], [11.12, 5.92, 2.86], [13.89, 11.13, 6.42], [4.28, 7.87, 14.49], [5.38, 12.53, 1.95], [12.62, 4.28, 5.54], [8.01, 1.96, 14.5], [11.51, 5.02, 7.49], [3.25, 4.09, 8.15], [3.18, 11.08, 10.0], [13.08, 3.7, 10.6], [6.65, 9.71, 6.88], [14.71, 5.25, 2.6], [8.61, 14.39, 2.31], [3.67, 3.1, 12.09], [9.0, 10.22, 3.54], [4.59, 3.54, 4.65], [5.43, 1.4, 9.23], [14.66, 0.87, 11.19], [0.74, 2.46, 5.75], [8.01, 6.63, 3.02], [13.88, 5.59, 0.45], [9.88, 12.6, 8.29], [8.58, 4.21, 14.46], [6.68, 10.58, 9.13], [7.08, 7.81, 10.74], [10.94, 3.64, 2.04], [9.38, 5.6, 6.69], [2.24, 0.85, 13.96], [0.13, 5.6, 7.91], [2.21, 0.73, 6.34], [4.05, 1.03, 0.74], [1.05, 13.62, 11.09], [3.93, 5.47, 11.58], [12.86, 13.85, 2.64], [5.92, 6.37, 0.35], [0.0, 9.61, 10.55], [2.9, 10.51, 6.55], [13.18, 11.22, 10.05], [14.03, 8.84, 7.04], [9.69, 7.76, 5.74], [14.0, 1.78, 1.15], [8.62, 0.77, 6.23], [0.84, 2.63, 14.49], [12.14, 14.24, 13.78], [12.08, 2.06, 5.08], [13.51, 14.04, 7.64], [11.7, 6.81, 0.81], [12.37, 5.04, 12.41], [1.92, 10.39, 0.92], [5.72, 11.04, 3.79], [5.74, 7.23, 3.62], [2.27, 6.71, 14.74], [1.03, 10.28, 12.56]], "Te": [[5.99, 12.66, 5.91], [5.24, 5.87, 5.65], [0.87, 4.12, 9.84], [0.48, 13.27, 3.37], [14.68, 1.42, 8.61], [3.06, 10.23, 4.06], [9.04, 6.53, 11.57], [1.73, 6.96, 3.21], [14.44, 9.16, 14.45]]}}, "density": {"method": "The volume that VASP's r²SCAN+rVV10 gave after the learned potential's quench.", "known_error": "It was about 4% under the measured density in 32 chalcogenide glasses and films.", "g_per_cm3": 4.34}, "thermal_conductivity": {"method": "Calculated by the harmonic theory of Allen and Feldman, in r²SCAN+rVV10 without spin, by our plane-wave PAW DFT code. That relaxed the cell's atoms again at its volume, to 0.003 eV/Å, and found its force constants by perturbation theory, at 300 eV and Γ. They were interpolated to 4×4×4 wavevectors, with the long-ranged forces of the Born charges. A mode's diffusivity sums its couplings to the others by the heat flux, and we gave that sum's delta function a Gaussian's standard deviation of 0.33 meV, which is four spacings of the lower half of the modes. The modes have Bose–Einstein statistics, and the structure is frozen at every temperature. Anharmonicity, the long free paths of sound waves, any electrons' heat and a film's interfaces are left out.", "known_error": "It usually reads low, and it failed its check on changes. For about 35 chalcogenide glasses and films at room temperature, it gave a median of about 0.75 of the measured value, and 0.6 to 1.15 for eight in ten. Most bulk selenides read about 0.7, as did Ge₂Sb₂Te₅, the best-measured film, while one laboratory's films and two Te-rich glasses mostly read high. It followed the changes among bulk Ge–Ga–Se glasses, but among like tellurides it did worse than assuming none. Other temperatures are unchecked, and many such glasses soften or crystallise below 600 K.", "at_300_k_w_per_m_k": 0.142, "along_x_y_and_z_at_300_k_w_per_m_k": [0.147, 0.152, 0.128], "by_temperature_w_per_m_k": {"100 K": 0.133, "150 K": 0.139, "200 K": 0.141, "250 K": 0.142, "300 K": 0.142, "400 K": 0.143, "500 K": 0.143, "600 K": 0.144}}, "dielectric_response": {"method": "Perturbation theory in r²SCAN+rVV10 by our DFT code, on one shifted k-point, with the ions' part from the harmonic modes at Γ. One soft mode can dominate that part in a cell.", "known_error": "These weren't checked against measurements, and defect levels in a quenched cell's gap can inflate them. In 99 chalcogenide cells the electronic constant was a median 6% above that of a method in VASP, and the static one 9%. In this cell, the program warned that the k-points may be too few for this response.", "electronic_dielectric_constant": 8.78, "static_dielectric_constant": 12.6, "mean_born_charges_e": {"As": 1.71, "Se": -0.26, "Te": 1.4}}, "run_times": ["r²SCAN+rVV10 relaxation, perturbation theory with a field and Allen–Feldman sums in our DFT code (102 atoms): 2,818 s on 16 vCPUs (AMD EPYC)."]}